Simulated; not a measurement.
{"formula": "SrBi2F8", "space_group": "C2/m", "property": "phonon spectrum", "method": {"name": "harmonic phonons by finite displacements in r²SCAN", "program": "Our DFT code for the forces and phonopy 4.13 for the interpolation, with our own scripts for the force constants and sums", "known_error": "In our tests of r²SCAN, 11 of 136 crystals with a measured structure had an imaginary mode, and in 7 crystals whose lowest mode was at 20i to 73i cm⁻¹, VASP's lay within 9 cm⁻¹ of it."}, "notes": ["The force constants are from frozen waves at 6 distinct wavevectors, on a superlattice that is at least 8 Å across.", "The LO–TO splitting is from Born charges and ε∞ found by perturbation theory in our DFT code with r²SCAN.", "The optical frequencies at Γ are without the shift of the longitudinal modes.", "The zone's boundary is listed only where a wave doubles the cell.", "The dispersion's lines are in the reciprocal axes of the conventional cell, and run from Γ up to the wave that doubles the primitive cell. A point with * is interpolated, which is least sure for the lowest branches, and can make a real mode imaginary. At ζ = 0 the longitudinal modes have their shift for that direction. On a superlattice under 10 Å across, a low mode with * can be off by half or more, as one was in our test of HfVGe.", "A negative frequency is an imaginary one.", "Wavevectors q are in the reciprocal axes of the conventional cell. After ≡ comes the shortest equivalent one.", "The vibrations are calculated without spin–orbit coupling, which can shift them with such heavy atoms.", "The remaining notes are on the crystal's structure and ground state.", "Without spin–orbit coupling, the gap in r²SCAN of a compound of Pb, Bi or Po can be far wider than the real one, as it is in PbTe and Bi₂Te₃.", "With spin–orbit coupling a gap in r²SCAN is usually too narrow, so it needn't be nearer the real one than the gap without."], "caution": "Some of these results are doubtful; see the notes after them.", "structure": {"cell": {"a": 7.116, "b": 10.531, "c": 4.311, "beta": 102.77}, "sites": [["Sr", "2a", 0, 0, 0], ["Bi", "4h", 0, 0.3212, 0.5], ["F", "4g", 0, 0.2397, 0], ["F", "4i", 0.3652, 0, 0.1878], ["F", "8j", 0.1853, 0.134, 0.5737]], "relaxed_in": "r²SCAN", "starting_structure": "a calculated one, made by putting other elements into a structure from the Materials Project or the Crystallography Open Database and relaxing it with the learned potential PET-OMat"}, "values": {"has_imaginary_modes": true, "most_imaginary_frequency_cm-1": -64, "most_imaginary_at": "q = (1, 0, 1/2) ≡ (0, 1, 1/2)", "highest_frequency_cm-1": 467, "optical_frequencies_at_gamma_cm-1": [-45, 54, 79, 85, 107, 113, 124, 128, 138, 145, 156, 160, 170, 172, 186, 193, 202, 218, 243, 247, 264, 285, 292, 294, 298, 320, 327, 339, 377, 427], "highest_longitudinal_frequency_at_gamma_cm-1": 444, "frequencies_at_zone_boundary_cm-1": {"q = (1, 0, 1/2) ≡ (0, 1, 1/2)": [-64, 39, 50, 74, 76, 88, 91, 96, 103, 121, 124, 125, 154, 174, 190, 191, 195, 199, 200, 224, 228, 237, 248, 270, 275, 279, 316, 317, 341, 343, 351, 439, 467], "q = (1, 0, 0) ≡ (0, 1, 0)": [-48, -19, 30, 32, 55, 73, 85, 92, 112, 136, 137, 146, 149, 167, 169, 178, 192, 193, 211, 217, 218, 255, 260, 261, 269, 293, 313, 327, 338, 342, 378, 388, 437], "q = (1/2, 1/2, 0)": [-42, 38, 46, 58, 76, 79, 95, 96, 107, 123, 133, 140, 144, 167, 170, 198, 202, 209, 223, 223, 237, 248, 261, 270, 286, 295, 303, 317, 327, 332, 371, 413, 413], "q = (1/2, 1/2, 1/2)": [-40, 32, 46, 46, 69, 82, 94, 104, 117, 119, 133, 138, 155, 185, 186, 202, 204, 210, 219, 235, 247, 247, 261, 269, 280, 299, 309, 313, 313, 332, 339, 450, 453], "q = (0, 0, 1/2)": [-39, -6, 43, 54, 70, 72, 107, 113, 113, 121, 131, 145, 146, 149, 164, 166, 175, 212, 221, 229, 230, 254, 258, 268, 273, 301, 303, 309, 331, 333, 362, 445, 461]}, "dispersion_cm-1": {"(ζ, 0, 0)": {"ζ = 0": [-45, 0, 0, 0, 54, 79, 107, 109, 124, 128, 132, 138, 156, 160, 170, 172, 179, 186, 202, 218, 235, 247, 264, 285, 292, 293, 298, 318, 327, 339, 377, 413, 427], "ζ = 1/2*": [-42, 22, 45, 50, 78, 79, 87, 106, 111, 123, 127, 138, 159, 172, 177, 184, 202, 207, 218, 228, 243, 258, 262, 271, 278, 289, 311, 316, 328, 332, 373, 403, 415], "ζ = 1": [-48, -19, 30, 32, 55, 73, 85, 92, 112, 136, 137, 146, 149, 167, 169, 178, 192, 193, 211, 217, 218, 255, 260, 261, 269, 293, 313, 327, 338, 342, 378, 388, 437]}, "(0, ζ, 0)": {"ζ = 0": [-45, 0, 0, 0, 54, 79, 85, 107, 113, 124, 138, 145, 145, 160, 170, 172, 178, 193, 202, 218, 243, 246, 264, 285, 289, 292, 298, 320, 327, 339, 377, 404, 429], "ζ = 1/2*": [-49, -27, 16, 55, 66, 70, 80, 94, 96, 122, 142, 147, 151, 159, 174, 175, 179, 205, 206, 217, 234, 248, 258, 261, 285, 290, 309, 322, 335, 344, 375, 397, 437], "ζ = 7/12*": [-49, -26, 19, 51, 71, 71, 80, 91, 94, 124, 142, 147, 150, 160, 174, 175, 182, 205, 207, 217, 228, 249, 258, 261, 282, 291, 310, 323, 336, 344, 375, 395, 438], "ζ = 1": [-48, -19, 30, 32, 55, 73, 85, 92, 112, 136, 137, 146, 149, 167, 169, 178, 192, 193, 211, 217, 218, 255, 260, 261, 269, 293, 313, 327, 338, 342, 378, 388, 437]}, "(0, 0, ζ)": {"ζ = 0": [0, 0, 0, 27, 54, 79, 85, 107, 119, 124, 128, 138, 156, 158, 160, 171, 172, 186, 202, 218, 235, 247, 264, 271, 292, 293, 294, 298, 327, 339, 377, 427, 442], "ζ = 1/4*": [-15, 31, 56, 58, 71, 83, 98, 106, 110, 120, 131, 140, 150, 154, 163, 173, 174, 196, 205, 230, 231, 252, 252, 277, 281, 296, 301, 302, 330, 332, 371, 442, 444], "ζ = 1/2": [-39, -6, 43, 54, 70, 72, 107, 113, 113, 121, 131, 145, 146, 149, 164, 166, 175, 212, 221, 229, 230, 254, 258, 268, 273, 301, 303, 309, 331, 333, 362, 445, 461]}}, "density_of_states": {"bin_width_cm-1": 25, "percent_of_modes": [1, 5, 6, 7, 7, 8, 6, 7, 8, 7, 8, 5, 6, 6, 2, 0, 1, 3, 1], "percent_imaginary": 2.9}, "mean_frequency_cm-1": null, "zero_point_energy_meV_per_atom": null, "vibrational_entropy_J_per_K_mol_atoms": null, "isochoric_heat_capacity_J_per_K_mol_atoms": null}, "ground_state": {"method": "r²SCAN", "program": "our DFT code", "energy_above_hull_meV_per_atom": 29, "magnetic_order": "none"}, "notes_on_the_results": {"notes": ["There are imaginary modes at 6 of the 6 wavevectors that were calculated. The lowest calculated mode is 64i cm⁻¹ at q = (1, 0, 1/2) ≡ (0, 1, 1/2). It has 86% of its kinetic energy on F and 14% on Sr. F moves furthest. So the crystal would distort at 0 K, unless zero-point motion prevents it. Heat can make such a structure stable, which harmonic phonons can't show.", "The sums over the modes don't count as values, since they need every mode to be real. With every imaginary mode, which is 2.9% of all, taken as a real one of the same size, the sums over the zone give a mean frequency of 201 cm⁻¹, a zero-point energy of 37.4 meV per atom, and at 298 K an entropy of 32.2 and a heat capacity of 22.7 J/(K·mol of atoms)."]}, "run_times": {"this_property": ["Our DFT code, r²SCAN single point, 23 runs (11 atoms, 96 k-points): 10 to 19 s each on 4 vCPUs (AMD EPYC), summing to 6.0 min.", "Our DFT code, r²SCAN single point, 67 runs (22 atoms, 48 k-points): 8 to 17 s each on 16 vCPUs (AMD EPYC), summing to 12 min.", "Our DFT code, r²SCAN DFPT permittivity and Born charges with their ground state (11 atoms, 72 k-points, further k-points of its own for the field's response): 8 s on 16 vCPUs (AMD EPYC).", "phonopy, phonon spectrum and thermal properties from given force constants (11 atoms): 10 s on 4 vCPUs (Intel Xeon).", "phonopy, phonon density of states from given force constants (11 atoms): 4 s on 4 vCPUs (Intel Xeon).", "phonopy, phonon dispersion from given force constants (11 atoms): 1 s on 4 vCPUs (Intel Xeon).", "Together these used 3.7 vCPU-hours."]}}